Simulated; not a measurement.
{"formula": "LaInGeS4", "space_group": "P2_1", "property": "point defect", "of": {"defect": "In on La's site"}, "method": {"name": "r²SCAN+rVV10 supercell at one k-point, searched from several starting structures in PBEsol, corrected for its size, and set against HSE06's band edges", "program": "VASP 6.6.1, with our DFT code for the band edges and the permittivity, and pydefect 0.10.1 for the correction"}, "notes": ["Charges from +2 to −2 were calculated, in a supercell of 56 atoms whose images lie 11.3 Å apart. There, at one mean-value k-point, away from Γ, VASP relaxed 20 defect structures with PBEsol, and then, with r²SCAN+rVV10, the best at each charge that the defect held. A relaxation stops, often at its first step in the second functional, once it is predicted to gain under 4 meV more in the first or 8 meV in the second, and that gain is counted. One that runs out of steps may have up to 50 meV left. The size correction (after Kumagai and Oba) uses a static permittivity of 15.1 to 19.4 by axis.", "An electron that might trap itself beside it wasn't sought. This In has no valence electron left to give once the defect's charge is 0, so at +2 the further holes are on the host's atoms. Only the nearest neighbours are listed, so longer bonds may be left out.", "The remaining notes are on the crystal's structure and ground state.", "The gap in r²SCAN+rVV10 is typically 20 to 30% too narrow, by our tests."], "caution": "Some of these results are doubtful; see the notes after them.", "values": {"stable_charges": null, "transition_levels": null, "formation_energy_with_fermi_level_at_valence_band_top_eV": null, "formation_energy_with_fermi_level_in_mid_gap_eV": null}, "structure": {"cell": {"a": 6.658, "b": 6.712, "c": 8.517, "beta": 107.42}, "sites": [["La", "2a", 0.2355, 0, 0.0554], ["In", "2a", 0.2801, 0.0933, 0.5676], ["Ge", "2a", 0.2111, 0.5316, 0.8064], ["S", "2a", 0.0244, 0.2744, 0.2364], ["S", "2a", 0.0147, 0.2599, 0.7778], ["S", "2a", 0.4046, 0.5675, 0.0688], ["S", "2a", 0.4103, 0.5181, 0.6423]], "relaxed_in": "r²SCAN+rVV10", "starting_structure": "a calculated one from the Open Quantum Materials Database"}, "ground_state": {"method": "r²SCAN+rVV10", "program": "our DFT code", "energy_above_hull_meV_per_atom": 126, "magnetic_order": "none"}, "notes_on_the_results": {"notes": ["The band edges are HSE06's, by our DFT code, 2.2 eV apart. Aligned by the mean electrostatic potential, HSE06's valence-band top lies 0.21 eV below r²SCAN+rVV10's, and its conduction-band bottom 0.23 eV above r²SCAN+rVV10's, whose gap is 1.73 eV with the supercell's settings. Unless it is said below, a deep level stays put while those edges move, so its depth changes by that edge's shift.", "The defect's levels aren't settled, since not every starting structure settled in the search for a distortion that traps a hole there.", "What follows is what came out all the same, and none of it is settled. As the Fermi level rises through the gap, the defect's charge goes from +2 to 0, then −2. (+2/0) lies 0.31 eV above the valence-band top and 1.86 eV below the conduction-band bottom. It takes more than one electron at once, but there the charge +1 lies 0.09 eV higher, so near that a negative U isn't shown. (0/−2) lies 1.21 eV above the valence-band top and 0.96 eV below the conduction-band bottom. It takes more than one electron at once (negative U), and there the charge −1 lies 0.12 eV higher.", "At a charge of 0, it has 6 S at 2.61 to 2.84 Å and 2 Ge at 3.31 to 3.40 Å, where La had 7 S at 2.93 to 3.10 Å and 2 Ge at 3.52 Å (of which 1 S is now 3.80 Å away), and lies 0.6 Å off the site. At a charge of +2, it has 6 S at 2.63 to 2.79 Å and 2 Ge at 3.30 to 3.42 Å, where La had 7 S at 2.93 to 3.10 Å and 2 Ge at 3.52 Å (of which 1 S is now 3.85 Å away), and lies 0.5 Å off the site, and one In atom has moved 1.3 Å away from the defect's site. At a charge of −2, it has 7 S at 3.05 to 3.47 Å and 2 Ge at 3.49 to 3.63 Å, where La had 7 S at 2.93 to 3.10 Å and 2 Ge at 3.52 Å.", "Formation energy, not settled: 0.56 eV with the Fermi level in mid-gap (−0.07 eV at the valence-band top and −1.37 eV at the conduction-band bottom), under the conditions of growth that favour the defect most, with chemical potentials, counted from the elements at 0 K, of −0.99 eV for In and −5.63 eV for La, in equilibrium with elemental Ge, solid In₂S₃ from the Materials Project, solid InGeS₃ from our own calculations and solid La₉InGe₃S₂₁ (structure by analogy). Where the energy is below zero, the defect would form until it had moved the Fermi level. These energies put the crystal 126 meV per atom above its competing phases of other formulas, so it is taken as level with them, which narrows the chemical potentials' range or fixes them.", "At a charge of −2 the defect can capture a hole from the valence-band top, which frees 1.09 eV. Its luminescence isn't settled, since its levels aren't, so these numbers are only for information. The atoms then move, by 7.5 amu^½ Å in mass-weighted distance, and give 0.57 eV to phonons, so the emission peaks at 0.53 eV. Of that relaxation, 0.15 eV is the correction for the cell's size, mostly for the ions' polarisation beyond it. The motion and its forces are only those within the cell. By the forces that set off that motion, the phonons' mean energy is 16 meV, and so the Huang–Rhys factor is 34. That makes the band 0.23 eV wide at half its height in the cold, and 0.41 eV at 300 K. The two states' parabolas cross 0.12 eV up, which is the classical barrier to capture without light. Any error in HSE06's gap passes into these energies. This capture is at the level (−1/−2), 1.09 eV above the valence-band top and 1.08 eV below the conduction-band bottom. That isn't among the levels above, since the state at a charge of −1 misses being stable by 0.12 eV where it comes nearest. In that state, with one unpaired electron and 45% of the atoms' spin on one In, it has 6 S at 2.81 to 2.99 Å and 2 Ge at 3.41 to 3.67 Å, where La had 7 S at 2.93 to 3.10 Å and 2 Ge at 3.52 Å (of which 1 S is now 3.57 Å away).", "At a charge of +2 at least one starting structure didn't settle, or rearranged the whole cell, and is left out. Much of the conduction-band bottom lies on La, whose 4f levels r²SCAN+rVV10 misplaces, so the defect's levels are less sure than usual. Not every starting structure settled in the search for a distortion that traps a hole at a charge of 0, so a lower state at a charge of +1 may have been missed.", "These further numbers aren't settled. At a charge of +1 the search for a trapped hole found one that is bound by 0.42 eV, but without the hole that structure relaxes in PBEsol to 0.14 eV below the counted one at 0. The distortion that traps the hole costs 0.56 eV, so that its light would peak at 1.19 eV.", "The remaining notes are on the crystal's structure and ground state.", "The crystal's relaxation moved far from the starting structure."], "on_the_method": {"known_error": "This sort of defect wasn't checked systematically, but donors' levels deeper than 0.1 eV were 0.4 eV from measured ones on average, and anion vacancies' 0.6 eV; formation energies were 0.5 eV off for Schottky and Frenkel pairs, nearly all in halides, and a like calculation of neutral oxygen vacancies was 0.8 eV off."}}, "run_times": {"this_property": ["Our DFT code, r²SCAN single point (14 atoms, 24 k-points): 12 s on 4 vCPUs (AMD EPYC).", "Our DFT code, r²SCAN single point (14 atoms, 120 k-points): 12 s on 16 vCPUs (AMD EPYC).", "Our DFT code, r²SCAN single point with band energies, 2 runs (14 atoms, 24 k-points): 17 s (bands at 74 k-points) and 19 s (bands at 85 k-points) on 16 vCPUs (AMD EPYC).", "Our DFT code, r²SCAN single point with band energies (14 atoms, 60 k-points, bands at 4 k-points): 20 s on 4 vCPUs (AMD EPYC).", "Our DFT code, HSE06 single point with band energies (14 atoms, 24 k-points, bands at 4 k-points): 2.7 min on 16 vCPUs (AMD EPYC).", "Our DFT code, r²SCAN DFPT Γ-point phonons, permittivity and Born charges with their ground state (14 atoms, 48 k-points, further k-points of its own for the field's response): 83 s on 16 vCPUs (AMD EPYC).", "pydefect, finite-size charge corrections, 34 runs: 2 to 8 s each on 4 vCPUs, summing to 90 s.", "Its runs, timed or not, include those on the perfect crystal, and any on an element, but not those behind its hull of competing phases."]}}